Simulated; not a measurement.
{"formula": "BaAgSb", "space_group": "R3m", "property": "orbital make-up of the electronic states", "method": {"name": "r²SCAN+rVV10, with Löwdin's projections of the states", "program": "our DFT code", "known_error": "In our tests on 61 crystals, our DFT code and VASP agreed within 0.05 eV on a centre and 1 point on a share nine times in ten, but another choice of orbitals often changes a share by 10 to 60% of itself, and typically moves a centre by 0.1 eV, or by 0.3 for an early metal's d and 0.7 for a metal's p."}, "notes": ["Our DFT code projects the states on free atoms' orbitals, made orthogonal by Löwdin's method, and our own script averages over energy, so counts and shares are approximate.", "A shell's centre is the mean energy of the middle 80% of its filled states, over all its element's atoms, and its marks are the means around their 10% and 90% points. Its count includes its share of the bonds, so a formally empty shell has one too.", "Energies are from the valence-band top, and states are counted down to −12 eV, or −17 for Ba 5p, Sb 5s and Sb 5p. A shell may have gaps between its marks, so its centre is a mean and needn't be a level. Weight in a distant band can pull a mark far out, and the centre too.", "The shares of the highest filled and the lowest empty state are means over any states that are degenerate with them. Those within 0.3 eV can differ, since a flatter band nearby can outweigh that state.", "The rest of the states lies in shells that aren't named, such as most elements' outer s, or in no orbital, as between the atoms. Most metals' empty p shells aren't projected on, so their neighbours' counts and shares take in part of that weight.", "The empty d shell of Ba is projected on for the shares, and not for the counts.", "The d shell of Ba is wide enough to take in part of the neighbours' states, so its weight in the filled states can be too high.", "These states are calculated without spin–orbit coupling, which would split Ba 5p and Sb 5p, and could mix or swap the make-up of the band edges.", "The remaining notes are on the crystal's structure and ground state.", "With spin–orbit coupling a gap in r²SCAN+rVV10 is usually too narrow, so it needn't be nearer the real one than the gap without."], "caution": "The crystal's structure or ground state is in some doubt; see the notes after the results.", "values": {"filled_shells": {"Ba 5p": {"electrons_per_atom": 6.0, "centre_eV": -14.13, "lower_mark_eV": -14.4, "upper_mark_eV": -13.7}, "Ag 4d": {"electrons_per_atom": 9.9, "centre_eV": -5.22, "lower_mark_eV": -5.6, "upper_mark_eV": -4.6}, "Sb 5s": {"electrons_per_atom": 1.8, "centre_eV": -9.32, "lower_mark_eV": -9.8, "upper_mark_eV": -6.2}, "Sb 5p": {"electrons_per_atom": 4.6, "centre_eV": -2.2, "lower_mark_eV": -5.0, "upper_mark_eV": -1.1}}, "shares_within_0.3_eV_of_the_valence_band_top_percent": {"Sb 5p": 66, "Ba 5d": 18, "Ag 4d": 10, "the rest": 5}, "shares_within_0.3_eV_of_the_conduction_band_bottom_percent": {"Ba 5d": 66, "Sb 5p": 12, "Ag 4d": 2, "the rest": 19}, "shares_of_the_highest_filled_state_percent": {"Sb 5p": 72, "Ba 5d": 11, "Ag 4d": 11, "the rest": 6}, "shares_of_the_lowest_empty_state_percent": {"Ba 5d": 63, "Sb 5p": 15, "Ag 4d": 1, "Sb 5s": 1, "the rest": 21}}, "structure": {"cell": {"a": 4.825, "c": 28.821}, "sites": [["Ba", "3a", 0, 0, 0], ["Ba", "3a", 0, 0, 0.1615], ["Ag", "3a", 0, 0, 0.2689], ["Ag", "3a", 0, 0, 0.7489], ["Sb", "3a", 0, 0, 0.4143], ["Sb", "3a", 0, 0, 0.5854]], "relaxed_in": "r²SCAN+rVV10", "starting_structure": "a calculated one from the Alexandria database"}, "ground_state": {"method": "r²SCAN+rVV10", "program": "our DFT code", "energy_above_hull_meV_per_atom": 105, "magnetic_order": "none"}, "notes_on_the_results": {"notes": ["The highest energy at which Ba 5p holds most of the states is −13.75 eV, and the next band begins 3.65 eV above that.", "The remaining notes are on the crystal's structure and ground state.", "The crystal's relaxation began in space group Cm with 6 atoms in the primitive cell, and ended within 0.03 Å of the higher symmetry of space group R3m.", "The crystal lies 105 meV per atom above another structure of this formula, one from the Materials Project in space group P6_3/mmc.", "In r²SCAN+rVV10, a gap as narrow as this crystal's is often half the real one, or less.", "Spin–orbit coupling takes the ground state's density of states at the Fermi level from 0.00 to 0.02 per eV per atom."]}, "run_times": {"this_property": ["Our DFT code, r²SCAN+rVV10 single point with density of states, 2 runs (6 atoms, 147 k-points, 1,176-point k-mesh for the density of states): 22 to 23 s each on 16 vCPUs (AMD EPYC).", "Of these, the runs added for the analysis of the shells (methods run: r²SCAN+rVV10) used 5.9 vCPU-minutes.", "Of these, the runs added for the analysis of the band edges (methods run: r²SCAN+rVV10) used 6.1 vCPU-minutes.", "A calculation may also rest on runs that weren't added for it."]}}